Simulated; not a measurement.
{"material": "amorphous Si₆₅Mg₂₂Zr₇Al₆ oxynitride with 10% N", "family": "silicate glasses and oxynitrides", "design": {"base": "Si", "second": "Zr", "second_percent": 7, "third": "Mg", "third_percent": 22, "fourth": "Al", "fourth_percent": 6, "nitrogen": 10}, "nominal_atomic_percent": {"Al": 2.25, "Mg": 8.25, "N": 6.25, "O": 56.25, "Si": 24.38, "Zr": 2.62}, "method": "One cell of this glass, which learned potentials quenched from the melt and DFT then relaxed. One cell's values scatter about the glass's. Springs kept the hot anions from pairing. So fast a quench leaves more disorder than a real glass has, and the composition may really crystallise or unmix. VASP then calculated the cells in r²SCAN+rVV10 at one k-point, without spin. A cell counts as relaxed if no force is over 0.15 eV/Å. A learned potential proposes how the ions follow a strain or a field, and directions in which it slides are pinned. That can leave one cell's modulus a fifth too high. The moduli are Voigt's averages, an upper bound. Neighbours are counted within 1.32 times the cation's usual distance to its three nearest anions, and their means are over the cations. The mean bond length averages each kind of bond's median. The formation energy is from the elements' crystals and molecules, whose runs had their own cutoff and k-meshes, with no correction. The electrons' responses are plain r²SCAN's. The spectrum is of independent electrons on a finer mesh, with the empty bands raised by HSE06's shift. Tauc's line is fitted where α is 30,000 to 200,000 per cm, and no gap is given where it ends well below the cells' lowest transitions. The index is at 633 nm, from ε∞ in a finite field, with that spectrum's dispersion.", "check_against_measurements": {"summary": "Against measurements on dense films and bulk glasses of oxides and oxynitrides, this method's mean error, and its root-mean-square error in a change, were: density 1% low and 5% (45 cases); Young's modulus 18% low and 21% (29 cases); index 1% high and 3% (34 cases); dielectric constant κ 3% low and 37% (76 cases); Tauc gap 13% low and 23% (31 cases, and 1 with no value). Over amorphous materials of all sorts, they were 1% high and 2% for 50 bond lengths, and 1% high and 13% for 53 coordination numbers. No formation energy or thermal conductivity was compared.", "properties": {"density": {"bar": "met", "least_change_taken_as_resolved": "12%"}, "Young's modulus": {"bar": "missed, with an error in a change of 21% (23% among films), against a bar of 11% and 64% for predicting no change", "least_change_taken_as_resolved": "26%"}, "refractive index": {"bar": "missed, with an error in a change of 4.1% among films, against a bar of 3.5% and 19% for predicting no change", "least_change_taken_as_resolved": "7%"}, "dielectric constant κ": {"bar": "missed, with an error in a change of 37% (45% among films), against a bar of 15% and 90% for predicting no change", "least_change_taken_as_resolved": "57%"}, "Tauc gap": {"bar": "missed, with an error in a change of 23%, against a bar of 9% and 39% for predicting no change", "least_change_taken_as_resolved": "26%"}, "mean bond length": {"bar": "missed, with an error in a change of 2.7% among films, against a bar of 2% and 22% for predicting no change", "least_change_taken_as_resolved": "4%"}, "mean coordination number": {"bar": "missed, with an error in a change of 13% (15% among films), against a bar of 10% and 69% for predicting no change", "least_change_taken_as_resolved": "17%"}}}, "atoms_in_the_cell": {"Al": 2, "Mg": 8, "N": 6, "O": 56, "Si": 24, "Zr": 3}, "density_g_per_cm3": 2.845, "youngs_modulus_gpa": 88.799, "mean_coordination": 4.378, "mean_bond_length_angstrom": 1.809, "formation_energy_ev_per_atom": -2.821, "bulk_modulus_gpa": 57.052, "shear_modulus_gpa": 35.789, "failures": [], "structure_from_the_learned_potential": {"cubic_cell_side_angstrom": 10.86, "positions_angstrom": {"Al": [[0.675, 7.811, 1.139], [5.118, 10.603, 8.574]], "Mg": [[2.879, 8.864, 9.537], [8.715, 7.512, 2.93], [5.29, 3.089, 10.394], [6.817, 8.207, 8.055], [9.718, 10.435, 5.039], [4.507, 0.557, 5.259], [7.14, 5.322, 8.208], [10.431, 1.912, 7.576]], "N": [[10.004, 0.689, 1.203], [5.473, 1.063, 3.477], [3.831, 9.458, 5.4], [5.617, 0.841, 7.144], [7.597, 10.538, 5.349], [8.049, 1.426, 2.997]], "O": [[1.689, 4.868, 9.065], [5.612, 4.909, 6.964], [10.555, 0.785, 3.891], [6.149, 6.758, 9.05], [2.892, 4.567, 0.516], [9.913, 6.999, 5.153], [6.758, 5.653, 4.776], [1.016, 9.319, 5.768], [5.617, 7.512, 6.286], [10.359, 2.999, 2.605], [1.458, 9.802, 8.426], [1.724, 1.832, 7.297], [1.09, 6.487, 0.141], [6.441, 3.678, 3.106], [1.735, 6.903, 4.742], [6.753, 8.304, 2.923], [6.471, 9.814, 9.431], [5.555, 7.579, 0.538], [6.81, 3.422, 8.614], [2.127, 3.262, 2.63], [8.958, 2.631, 10.026], [0.139, 1.198, 9.428], [9.972, 8.667, 7.302], [3.72, 2.567, 5.776], [6.861, 2.346, 5.421], [0.345, 5.004, 3.819], [8.566, 0.248, 9.889], [1.914, 9.429, 3.363], [5.828, 0.137, 1.023], [0.066, 6.341, 7.546], [3.536, 6.706, 9.968], [5.48, 4.917, 10.689], [10.433, 0.195, 6.791], [8.203, 1.525, 7.586], [3.96, 2.634, 8.881], [3.396, 0.097, 1.918], [4.043, 5.745, 5.09], [9.154, 9.522, 3.02], [4.195, 8.484, 2.525], [5.425, 6.055, 2.626], [2.006, 2.135, 0.143], [10.213, 8.796, 0.637], [8.111, 5.77, 2.533], [3.059, 7.272, 6.938], [4.563, 9.0, 8.029], [2.154, 8.834, 0.825], [10.528, 3.784, 7.593], [4.322, 2.434, 1.253], [6.517, 1.448, 10.005], [1.95, 4.895, 6.534], [8.233, 6.782, 7.365], [2.416, 0.625, 4.973], [1.079, 2.873, 4.943], [7.842, 9.867, 0.992], [10.852, 7.329, 2.735], [3.682, 10.806, 9.592]], "Si": [[6.763, 5.273, 3.169], [2.759, 3.101, 1.162], [5.522, 5.953, 5.732], [9.741, 1.499, 2.745], [9.768, 1.225, 10.461], [4.759, 0.958, 1.919], [7.051, 10.745, 10.664], [0.293, 6.56, 4.122], [0.755, 3.496, 3.483], [0.775, 4.885, 7.711], [4.212, 8.379, 6.577], [2.274, 5.655, 10.346], [9.429, 9.931, 1.418], [2.277, 9.833, 4.895], [5.498, 7.597, 2.154], [2.946, 9.416, 2.118], [7.168, 0.952, 6.365], [2.166, 2.04, 5.754], [9.717, 7.131, 6.837], [7.719, 2.136, 9.068], [2.657, 6.151, 5.828], [5.211, 6.414, 10.302], [0.363, 9.737, 7.241], [6.772, 2.238, 3.733]], "Zr": [[5.031, 2.929, 7.276], [2.23, 1.271, 9.229], [7.126, 10.339, 3.327]]}}, "structure_relaxed_by_dft": {"cubic_cell_side_angstrom": 10.83, "positions_angstrom": {"Al": [[0.665, 7.777, 1.114], [5.11, 10.58, 8.569]], "Mg": [[2.892, 8.847, 9.515], [8.697, 7.488, 2.903], [5.281, 3.088, 10.352], [6.823, 8.182, 8.028], [9.688, 10.382, 5.021], [4.481, 0.559, 5.257], [7.146, 5.298, 8.213], [10.396, 1.908, 7.545]], "N": [[9.987, 0.682, 1.207], [5.453, 1.063, 3.477], [3.826, 9.426, 5.37], [5.603, 0.838, 7.139], [7.574, 10.497, 5.332], [8.013, 1.427, 2.975]], "O": [[1.705, 4.827, 9.023], [5.646, 4.896, 6.929], [10.516, 0.789, 3.895], [6.124, 6.739, 9.003], [2.891, 4.554, 0.516], [9.897, 7.013, 5.14], [6.776, 5.684, 4.731], [1.021, 9.27, 5.78], [5.624, 7.509, 6.272], [10.326, 2.998, 2.588], [1.463, 9.8, 8.426], [1.715, 1.823, 7.284], [1.076, 6.455, 0.118], [6.401, 3.677, 3.111], [1.752, 6.879, 4.707], [6.729, 8.28, 2.907], [6.458, 9.764, 9.408], [5.531, 7.584, 0.521], [6.781, 3.399, 8.61], [2.128, 3.264, 2.645], [8.922, 2.636, 10.028], [0.129, 1.209, 9.392], [9.944, 8.643, 7.326], [3.709, 2.555, 5.752], [6.839, 2.342, 5.417], [0.315, 4.99, 3.835], [8.533, 0.261, 9.863], [1.882, 9.394, 3.358], [5.797, 0.106, 1.033], [0.11, 6.335, 7.504], [3.526, 6.685, 9.931], [5.482, 4.911, 10.674], [10.401, 0.194, 6.762], [8.189, 1.521, 7.568], [3.948, 2.632, 8.85], [3.364, 0.109, 1.93], [4.067, 5.73, 5.065], [9.134, 9.492, 3.025], [4.169, 8.473, 2.516], [5.388, 6.042, 2.603], [1.985, 2.12, 0.166], [10.172, 8.761, 0.624], [8.08, 5.761, 2.466], [3.062, 7.238, 6.92], [4.53, 8.989, 8.016], [2.138, 8.811, 0.811], [10.49, 3.78, 7.557], [4.316, 2.427, 1.249], [6.478, 1.424, 9.985], [1.969, 4.86, 6.497], [8.226, 6.741, 7.342], [2.396, 0.616, 4.963], [1.052, 2.861, 4.941], [7.824, 9.848, 1.004], [10.82, 7.301, 2.712], [3.682, 10.787, 9.595]], "Si": [[6.741, 5.268, 3.132], [2.753, 3.093, 1.171], [5.547, 5.952, 5.708], [9.707, 1.5, 2.741], [9.744, 1.232, 10.443], [4.737, 0.954, 1.922], [7.022, 10.702, 10.642], [0.296, 6.552, 4.108], [0.742, 3.49, 3.483], [0.789, 4.864, 7.671], [4.204, 8.359, 6.562], [2.27, 5.628, 10.305], [9.415, 9.903, 1.422], [2.265, 9.794, 4.889], [5.467, 7.584, 2.136], [2.912, 9.399, 2.113], [7.15, 0.94, 6.354], [2.151, 2.032, 5.74], [9.706, 7.114, 6.825], [7.699, 2.113, 9.059], [2.672, 6.125, 5.797], [5.199, 6.402, 10.264], [0.361, 9.717, 7.243], [6.746, 2.237, 3.728]], "Zr": [[5.021, 2.938, 7.245], [2.221, 1.265, 9.214], [7.089, 10.306, 3.319]]}}, "run_times": ["melt and quench on the learned potential PET-MAD-S 1.6 (with VASP's single points, to correct its pressure), 6 runs (96 to 103 atoms): 2,855 to 6,900 s each on 4 vCPUs (AMD EPYC, Intel Xeon).", "r²SCAN+rVV10 relaxation in VASP, 6 runs (96 to 103 atoms): 318 to 380 s each on 16 vCPUs (AMD EPYC).", "r²SCAN response to a field in VASP, 4 runs (96 to 103 atoms): 1,033 to 1,740 s each on 16 vCPUs (AMD EPYC).", "r²SCAN+rVV10 force constants in VASP, 4 runs (96 to 103 atoms): 337 to 654 s each on 16 vCPUs (AMD EPYC, Intel Xeon).", "r²SCAN+rVV10 elastic constants in VASP, 6 runs (96 to 103 atoms): 648 to 1,016 s each on 16 vCPUs (AMD EPYC, Intel Xeon).", "HSE06 levels in VASP, 4 runs (96 to 103 atoms): 118 to 152 s each on 16 vCPUs (AMD EPYC).", "r²SCAN optical spectrum in VASP, 4 runs (96 to 103 atoms): 526 to 748 s each on 16 vCPUs (AMD EPYC)."]}